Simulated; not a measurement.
{"material": "amorphous Ta₆₉Ba₁₈Bi₁₃ oxide", "family": "optical oxide films and glasses", "design": {"base": "Ta", "second": "Ba", "second_percent": 18, "third": "Bi", "third_percent": 13, "fourth": null, "fourth_percent": 0}, "nominal_atomic_percent": {"Ba": 5.81, "Bi": 4.19, "O": 67.74, "Ta": 22.26}, "method": "One cell of this glass, which learned potentials quenched from the melt and DFT then relaxed. One cell's values scatter about the glass's. Springs kept the hot anions from pairing. So fast a quench leaves more disorder than a real glass has, and the composition may really crystallise or unmix. VASP then calculated the cells in r²SCAN+rVV10 at one k-point, without spin. A cell counts as relaxed if no force is over 0.15 eV/Å. A learned potential proposes how the ions follow a strain or a field, and directions in which it slides are pinned. That can leave one cell's modulus a fifth too high. The moduli are Voigt's averages, an upper bound. Neighbours are counted within 1.32 times the cation's usual distance to its three nearest anions, and their means are over the cations. The mean bond length averages each kind of bond's median. The formation energy is from the elements' crystals and molecules, whose runs had their own cutoff and k-meshes, with no correction. The electrons' responses are plain r²SCAN's. The spectrum is of independent electrons on a finer mesh, with the empty bands raised by HSE06's shift. Tauc's line is fitted where α is 30,000 to 200,000 per cm, and no gap is given where it ends well below the cells' lowest transitions. The index is at 633 nm, from ε∞ in a finite field, with that spectrum's dispersion.", "check_against_measurements": {"summary": "Against measurements on dense films and bulk glasses of oxides and oxynitrides, this method's mean error, and its root-mean-square error in a change, were: density 1% low and 5% (45 cases); Young's modulus 18% low and 21% (29 cases); index 1% high and 3% (34 cases); dielectric constant κ 3% low and 37% (76 cases); Tauc gap 13% low and 23% (31 cases, and 1 with no value). Over amorphous materials of all sorts, they were 1% high and 2% for 50 bond lengths, and 1% high and 13% for 53 coordination numbers. No formation energy or thermal conductivity was compared.", "properties": {"density": {"bar": "met", "least_change_taken_as_resolved": "12%"}, "Young's modulus": {"bar": "missed, with an error in a change of 21% (23% among films), against a bar of 11% and 64% for predicting no change", "least_change_taken_as_resolved": "26%"}, "refractive index": {"bar": "missed, with an error in a change of 4.1% among films, against a bar of 3.5% and 19% for predicting no change", "least_change_taken_as_resolved": "7%"}, "dielectric constant κ": {"bar": "missed, with an error in a change of 37% (45% among films), against a bar of 15% and 90% for predicting no change", "least_change_taken_as_resolved": "57%"}, "Tauc gap": {"bar": "missed, with an error in a change of 23%, against a bar of 9% and 39% for predicting no change", "least_change_taken_as_resolved": "26%"}, "mean bond length": {"bar": "missed, with an error in a change of 2.7% among films, against a bar of 2% and 22% for predicting no change", "least_change_taken_as_resolved": "4%"}, "mean coordination number": {"bar": "missed, with an error in a change of 13% (15% among films), against a bar of 10% and 69% for predicting no change", "least_change_taken_as_resolved": "17%"}}}, "atoms_in_the_cell": {"Ba": 6, "Bi": 4, "O": 67, "Ta": 22}, "density_g_per_cm3": 7.461, "youngs_modulus_gpa": 68.505, "mean_coordination": 6.25, "mean_bond_length_angstrom": 2.229, "formation_energy_ev_per_atom": -2.957, "static_dielectric_constant": 23.9, "refractive_index": 2.069, "tauc_gap_ev": 4.599, "bulk_modulus_gpa": 71.856, "shear_modulus_gpa": 25.541, "electronic_dielectric_constant": 4.111, "hse06_gap_between_levels_at_gamma_ev": 4.657, "failures": [], "structure_from_the_learned_potential": {"cubic_cell_side_angstrom": 11.503, "positions_angstrom": {"Ba": [[3.57, 1.524, 4.49], [8.816, 5.488, 10.814], [10.954, 0.856, 2.05], [7.382, 10.067, 0.511], [8.192, 8.102, 5.183], [6.963, 3.906, 6.824]], "Bi": [[1.566, 10.373, 7.792], [9.737, 0.173, 6.871], [6.179, 11.335, 7.908], [0.891, 6.812, 5.296]], "O": [[2.047, 8.406, 10.777], [3.273, 10.507, 9.655], [5.716, 9.37, 9.576], [5.263, 2.021, 8.51], [10.837, 10.171, 3.189], [0.53, 3.607, 5.939], [1.37, 0.188, 4.072], [4.074, 4.896, 1.304], [0.524, 8.044, 1.14], [9.618, 3.744, 6.85], [6.2, 6.507, 8.499], [11.008, 3.064, 3.249], [3.012, 2.172, 6.918], [8.671, 4.0, 2.031], [11.284, 1.652, 7.756], [6.525, 5.606, 0.26], [0.405, 8.717, 8.612], [11.473, 10.571, 6.143], [11.473, 5.651, 7.91], [9.917, 5.079, 4.331], [7.856, 8.101, 10.465], [7.406, 1.193, 6.623], [5.579, 6.67, 2.752], [8.505, 8.752, 2.608], [3.051, 7.047, 1.617], [5.405, 2.636, 2.111], [3.114, 1.119, 0.857], [1.494, 3.554, 8.951], [8.09, 0.958, 2.652], [10.555, 3.64, 9.662], [10.117, 9.488, 0.485], [5.871, 0.193, 4.432], [7.031, 0.522, 9.777], [7.49, 3.597, 9.346], [1.113, 10.444, 0.801], [3.569, 8.213, 8.381], [2.623, 3.28, 2.581], [2.628, 1.342, 9.683], [10.63, 7.856, 6.394], [4.038, 4.528, 8.435], [2.228, 9.353, 3.199], [0.634, 10.738, 9.941], [3.797, 10.585, 6.599], [2.77, 6.611, 4.134], [3.525, 10.027, 0.503], [5.973, 8.775, 7.039], [10.646, 7.456, 10.192], [7.392, 2.225, 0.369], [11.109, 4.136, 0.675], [0.611, 1.498, 11.32], [4.154, 6.778, 10.373], [8.73, 7.09, 8.107], [4.062, 6.622, 6.53], [5.289, 8.368, 0.419], [8.062, 9.905, 8.147], [4.177, 4.668, 4.081], [0.849, 5.362, 2.835], [9.948, 6.563, 1.864], [4.76, 8.361, 4.683], [11.403, 7.997, 3.861], [8.531, 10.708, 5.169], [7.271, 2.763, 4.242], [4.83, 2.924, 10.886], [9.725, 1.562, 5.141], [1.907, 8.783, 5.847], [6.514, 6.019, 5.357], [2.321, 3.733, 11.44]], "Ta": [[4.387, 6.347, 8.466], [10.645, 7.263, 8.151], [7.29, 8.301, 8.762], [10.499, 4.834, 2.429], [7.549, 0.754, 4.68], [2.274, 8.785, 1.459], [3.78, 2.89, 1.023], [10.432, 3.359, 5.064], [0.639, 3.256, 10.825], [2.234, 11.464, 11.038], [5.142, 6.514, 0.903], [4.922, 6.39, 4.561], [4.197, 8.792, 6.421], [11.286, 3.485, 7.895], [0.792, 10.015, 4.437], [7.339, 2.673, 2.292], [0.182, 8.975, 10.765], [3.397, 2.647, 8.575], [6.526, 2.32, 10.178], [2.754, 5.253, 2.768], [4.069, 8.853, 10.371], [10.263, 8.512, 2.201]]}}, "structure_relaxed_by_dft": {"cubic_cell_side_angstrom": 11.432, "positions_angstrom": {"Ba": [[3.511, 1.451, 4.438], [8.797, 5.418, 10.7], [10.841, 0.796, 2.076], [7.316, 10.09, 0.495], [8.227, 7.978, 5.132], [6.925, 3.859, 6.718]], "Bi": [[1.377, 11.033, 7.884], [9.496, 0.09, 6.852], [6.013, 11.178, 7.804], [0.889, 6.683, 5.25]], "O": [[2.013, 8.396, 10.697], [3.262, 10.507, 9.64], [5.686, 9.397, 9.525], [5.245, 1.984, 8.398], [10.7, 10.083, 3.246], [0.559, 3.511, 5.902], [1.332, 0.13, 4.131], [4.14, 4.855, 1.311], [0.48, 7.966, 1.114], [9.587, 3.542, 6.843], [6.192, 6.478, 8.442], [10.985, 3.019, 3.209], [2.963, 2.138, 6.904], [8.677, 3.97, 1.969], [0.011, 1.506, 7.761], [6.549, 5.583, 0.281], [0.185, 8.885, 8.59], [11.327, 10.491, 6.179], [11.365, 5.56, 7.884], [9.843, 4.988, 4.34], [7.811, 8.104, 10.36], [7.292, 1.142, 6.499], [5.552, 6.678, 2.762], [8.41, 8.71, 2.554], [3.038, 6.965, 1.573], [5.419, 2.605, 2.075], [3.185, 1.093, 0.899], [1.522, 3.604, 8.901], [8.05, 0.9, 2.569], [10.51, 3.457, 9.601], [10.041, 9.471, 0.456], [5.801, 0.153, 4.258], [7.034, 0.48, 9.637], [7.481, 3.571, 9.207], [1.083, 10.375, 0.838], [3.522, 8.164, 8.372], [2.637, 3.252, 2.549], [2.51, 1.329, 9.587], [10.63, 7.766, 6.325], [4.055, 4.493, 8.394], [2.174, 9.282, 3.201], [0.598, 10.809, 9.948], [3.708, 10.622, 6.551], [2.79, 6.601, 4.096], [3.491, 9.948, 0.556], [5.808, 8.783, 7.054], [10.626, 7.326, 10.158], [7.393, 2.196, 0.31], [11.107, 4.232, 0.647], [0.684, 1.54, 11.4], [4.157, 6.75, 10.338], [8.701, 7.078, 8.016], [4.0, 6.576, 6.505], [5.29, 8.357, 0.415], [8.025, 9.837, 7.954], [4.185, 4.653, 4.084], [0.869, 5.333, 2.893], [9.856, 6.527, 1.906], [4.682, 8.37, 4.709], [11.335, 7.915, 3.83], [8.443, 10.574, 5.146], [7.286, 2.717, 4.177], [4.82, 2.82, 10.758], [9.65, 1.467, 5.046], [1.913, 8.652, 5.779], [6.49, 6.032, 5.383], [2.407, 3.743, 11.309]], "Ta": [[4.369, 6.323, 8.417], [10.606, 7.247, 8.118], [7.225, 8.26, 8.655], [10.457, 4.818, 2.428], [7.479, 0.698, 4.573], [2.216, 8.702, 1.48], [3.813, 2.897, 0.995], [10.377, 3.248, 5.019], [0.681, 3.263, 10.783], [2.24, 11.406, 11.078], [5.154, 6.506, 0.897], [4.891, 6.414, 4.572], [3.958, 8.798, 6.402], [11.285, 3.406, 7.843], [0.733, 9.882, 4.513], [7.338, 2.647, 2.221], [0.148, 8.944, 10.651], [3.401, 2.643, 8.551], [6.536, 2.263, 10.032], [2.789, 5.221, 2.756], [4.039, 8.829, 10.318], [10.183, 8.482, 2.175]]}}, "run_times": ["melt and quench on the learned potential PET-MAD-S 1.6 (with VASP's single points, to correct its pressure), 6 runs (97 to 99 atoms): 7,895 to 9,243 s each on 4 vCPUs (AMD EPYC).", "r²SCAN+rVV10 relaxation in VASP, 6 runs (97 to 99 atoms): 896 to 2,714 s each on 16 vCPUs (AMD EPYC, Intel Xeon).", "r²SCAN response to a field in VASP, 4 runs (97 to 99 atoms): 1,306 to 2,745 s each on 16 vCPUs (AMD EPYC, Intel Xeon).", "r²SCAN response to a field in VASP (again, by damped steps, as the Born charges had missed their sum rule), 3 runs (99 atoms): 2,243 to 4,596 s each on 16 vCPUs (AMD EPYC, Intel Xeon).", "r²SCAN+rVV10 force constants in VASP, 4 runs (97 to 99 atoms): 526 to 841 s each on 16 vCPUs (AMD EPYC, Intel Xeon).", "r²SCAN+rVV10 elastic constants in VASP, 6 runs (97 to 99 atoms): 1,013 to 1,351 s each on 16 vCPUs (AMD EPYC, Intel Xeon).", "HSE06 levels in VASP, 4 runs (97 to 99 atoms): 298 to 474 s each on 16 vCPUs (AMD EPYC, Intel Xeon).", "r²SCAN optical spectrum in VASP, 4 runs (97 to 99 atoms): 538 to 1,326 s each on 16 vCPUs (AMD EPYC, Intel Xeon)."]}